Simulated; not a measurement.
{"formula": "Ba4BiBr3", "space_group": "Cmmm", "property": "plasma frequency and Fermi velocity", "method": {"name": "r²SCAN+rVV10", "program": "The DFT code and BoltzTraP2 26.3.1", "known_error": "In our tests on 28 metals, its plasma frequencies missed the measured ones by 13% in the median and were mostly too high, most of all in the magnets Fe and FeSn, at 1.7 and 2.6 times the measured."}, "notes": ["BoltzTraP2 interpolated the bands from 844 irreducible k-points. The sums over the Fermi surface are at 300 K, without spin–orbit coupling. The plasma frequency is Drude's, unscreened. All electrons are taken to have one mean free path λ, which isn't calculated. Correlations that make electrons heavier are left out."], "values": {"plasma_frequency_eV": 3.07, "rms_fermi_velocity_1e5_m_per_s": 5.3, "resistivity_times_mean_free_path_1e-16_ohm_m2": 29.1, "lowest_plasma_frequency_eV": 2.73, "highest_plasma_frequency_eV": 3.42, "resistivity_times_mean_free_path_along_best_axis_1e-16_ohm_m2": 23.8, "resistivity_times_mean_free_path_along_worst_axis_1e-16_ohm_m2": 35.4}, "structure": {"cell": {"a": 9.346, "b": 13.469, "c": 4.888}, "sites": [["Ba", "4g", 0.248, 0, 0], ["Ba", "4j", 0, 0.2489, 0.5], ["Bi", "2c", 0.5, 0, 0.5], ["Br", "2d", 0, 0, 0.5], ["Br", "4e", 0.25, 0.25, 0]], "relaxed_in": "r²SCAN+rVV10", "starting_structure": "a calculated one from the Alexandria database"}, "ground_state": {"method": "r²SCAN+rVV10", "program": "dft", "energy_above_hull_meV_per_atom": 47, "magnetic_order": "none"}, "notes_on_the_results": {"notes": ["The plasma frequency is 3.42 eV along a, 3.03 along b and 2.73 along c, with a root mean square of 3.07. On their own k-mesh, these sums have 0.49 states per eV and atom at the Fermi level.", "The resistivity times λ is 23.8 × 10⁻¹⁶ Ω m² along a, 30.4 along b and 35.4 along c, with a harmonic mean of 29.1."]}, "run_times": {"this_property": ["r²SCAN+rVV10 single point with band energies, 7 runs (8 atoms, 144 k-points): from 6 s (bands at 54 k-points) to 26 s (bands at 320 k-points) on 16 vCPUs, summing to 97 s.", "BoltzTraP2, band interpolation and Boltzmann transport, 4 runs (8 atoms, 4 bands): from 3 s (54 irreducible k-points) to 6 s (844 irreducible k-points) on 4 vCPUs (AMD EPYC), summing to 16 s.", "Together these used 27 vCPU-minutes."]}}